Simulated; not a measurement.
{"formula": "Ag7TaS6", "space_group": "Pc", "property": "orbital make-up of the electronic states", "method": {"name": "r²SCAN, with Löwdin's projections of the states", "program": "our DFT code", "known_error": "In our tests on 61 crystals, our DFT code and VASP agreed within 0.05 eV on a centre and 1 point on a share nine times in ten, but another choice of orbitals often changes a share by 10 to 60% of itself, and typically moves a centre by 0.1 eV, or by 0.3 for an early metal's d and 0.7 for a metal's p."}, "notes": ["Our DFT code projects the states on free atoms' orbitals, made orthogonal by Löwdin's method, and our own script averages over energy, so counts and shares are approximate.", "A shell's centre is the mean energy of the middle 80% of its filled states, over all its element's atoms, and its marks are the means around their 10% and 90% points. Its count includes its share of the bonds, so a formally empty shell has one too.", "Energies are from the valence-band top, and states are counted down to −12 eV, or −17 for Ta 5d and S 3p. A shell may have gaps between its marks, so its centre is a mean and needn't be a level. Weight in a distant band can pull a mark far out, and the centre too.", "The shares of the highest filled and the lowest empty state are means over any states that are degenerate with them. Those within 0.3 eV can differ, since a flatter band nearby can outweigh that state.", "These states are calculated without spin–orbit coupling, which would split Ta 5d.", "The remaining notes are on the crystal's structure and ground state.", "r²SCAN puts Cu's and Ag's filled d levels too high, so such a compound's gap is typically 0.6 to 1.1 eV too narrow, and can close."], "caution": "Some of these results are doubtful; see the notes after them.", "values": {"filled_shells": {"Ag 4d": {"electrons_per_atom": 9.8, "centre_eV": -3.57, "lower_mark_eV": -4.9, "upper_mark_eV": -1.9}, "Ta 5d": {"electrons_per_atom": 3.7, "centre_eV": null, "lower_mark_eV": null, "upper_mark_eV": -1.5}, "S 3p": {"electrons_per_atom": 4.8, "centre_eV": -3.12, "lower_mark_eV": -5.3, "upper_mark_eV": -0.7}}, "shares_within_0.3_eV_of_the_valence_band_top_percent": {"S 3p": 57, "Ag 4d": 33, "Ta 5d": 2, "the rest": 8}, "shares_within_0.3_eV_of_the_conduction_band_bottom_percent": {"S 3p": 17, "Ag 4d": 10, "Ta 5d": 3, "the rest": 69}, "shares_of_the_highest_filled_state_percent": {"S 3p": 60, "Ag 4d": 32, "Ta 5d": 1, "the rest": 6}, "shares_of_the_lowest_empty_state_percent": {"S 3p": 14, "Ag 4d": 12, "Ta 5d": 1, "the rest": 74}}, "structure": {"cell": {"a": 7.75, "b": 7.264, "c": 13.249, "beta": 126.58}, "sites": [["Ag", "2a", 0, 0.0147, 0], ["Ag", "2a", 0.0302, 0.4277, 0.9606], ["Ag", "2a", 0.2802, 0.4695, 0.7588], ["Ag", "2a", 0.4436, 0.1406, 0.9361], ["Ag", "2a", 0.6183, 0.2134, 0.7972], ["Ag", "2a", 0.8293, 0.344, 0.5662], ["Ag", "2a", 0.9599, 0.0347, 0.1987], ["Ta", "2a", 0.5727, 0.2479, 0.2615], ["S", "2a", 0.4624, 0.2341, 0.3892], ["S", "2a", 0.4212, 0.0115, 0.1198], ["S", "2a", 0.443, 0.4931, 0.6381], ["S", "2a", 0.8188, 0.273, 0.0325], ["S", "2a", 0.9391, 0.2471, 0.3629], ["S", "2a", 1.0669, 0.2691, 0.7964]], "relaxed_in": "r²SCAN", "starting_structure": "a measured one from the Crystallography Open Database"}, "ground_state": {"method": "r²SCAN", "program": "our DFT code", "energy_above_hull_meV_per_atom": 8, "magnetic_order": "none"}, "notes_on_the_results": {"notes": ["Part of Ta 5d lies far down, among the s bands, which pull its lower mark down to −9.4 eV, and can pull its centre too, which comes out at −3.66 eV, so neither is given as a value.", "The rest of the states lies in shells that aren't named, such as most elements' outer s, or in no orbital, as between the atoms. At the conduction-band bottom it is so large that the named shells are a poor description. Most metals' empty p shells aren't projected on, so their neighbours' counts and shares take in part of that weight.", "The remaining notes are on the crystal's structure and ground state.", "The crystal's relaxation moved far from the starting structure.", "Learned potentials relaxed some other structures of this formula and put them higher, and DFT didn't calculate them, so one may still be lower."]}, "run_times": {"this_property": ["Our DFT code, r²SCAN single point with density of states (28 atoms, 48 k-points, 336-point k-mesh for the density of states): 4.1 min on 16 vCPUs (AMD EPYC)."]}}